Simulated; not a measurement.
{"formula": "Mn4(P4O13)(PO4)(P2O7)", "space_group": "P-1", "property": "magnetic ground state among collinear orders", "method": {"name": "r²SCAN+U (U = 1.7 eV on Mn)", "program": "dft", "known_error": "On oxides and halides with a U in our tests, it told rightly whether a magnet has a net moment or is an antiferromagnet in 158 of 184, missed measured ordered moments by 0.3 μB on average, and gave an order to 10 of 11 that really have none. Its competing phases and elements may have used any of our builds. Put on one zero, their energies agreed within 0.13 meV per atom in nine of ten, but about one magnetic run in fifty ended in another state."}, "notes": ["The moments are spins alone, and a site's is that within a sphere whose radius is about 0.4 of its atom's shortest bond.", "A label such as Mn1 counts that element's sites, in the structure's order.", "In our tests on oxides, the gap in r²SCAN with a U missed measured ones by 0.5 eV on average, and was about as often too wide as too narrow."], "caution": "Some of these results are doubtful; see the notes after them.", "structure": {"cell": {"a": 10.01, "b": 10.479, "c": 10.591, "alpha": 110.22, "beta": 110.37, "gamma": 106.46}, "sites": [["Mn", "2i", 0.0002, 0.3881, 0.2423], ["Mn", "2i", 0.0142, 0.1617, 0.3912], ["Mn", "2i", 0.4904, 0.1163, 0.4243], ["Mn", "2i", 0.4996, 0.3259, 0.917], ["P", "2i", 0.2282, 0.681, 0.61], ["P", "2i", 0.2358, 0.48, 0.742], ["P", "2i", 0.2598, 0.0619, 0.5551], ["P", "2i", 0.2416, 0.1087, 0.9695], ["P", "2i", 0.2813, 0.2999, 0.2727], ["P", "2i", 0.3053, 0.8895, 0.0625], ["P", "2i", 0.2973, 0.5628, 0.2343], ["O", "2i", 0.0889, -0.01, 0.8236], ["O", "2i", 0.1184, 0.7213, 0.6767], ["O", "2i", 0.1367, 0.5316, 0.811], ["O", "2i", 0.1148, 0.4706, 0.1618], ["O", "2i", 0.1235, 0.7869, 0.9505], ["O", "2i", 0.1474, 0.3082, 0.3099], ["O", "2i", 0.1554, 0.9382, 0.568], ["O", "2i", 0.1252, 0.5655, 0.4401], ["O", "2i", 0.162, 0.0869, 0.425], ["O", "2i", 0.1394, 0.3267, 0.5992], ["O", "2i", 0.1884, 0.173, 0.0943], ["O", "2i", 0.3083, 0.6042, 0.6978], ["O", "2i", 0.3598, 0.2155, 0.7059], ["O", "2i", 0.329, 0.9517, 0.2251], ["O", "2i", 0.3464, 0.0347, 0.0322], ["O", "2i", 0.3423, 0.2442, 0.9694], ["O", "2i", 0.33, 0.5709, 0.1087], ["O", "2i", 0.3714, 0.4574, 0.2836], ["O", "2i", 0.3766, 0.016, 0.5063], ["O", "2i", 0.3661, 0.7125, 0.3758], ["O", "2i", 0.3653, 0.8226, 0.6527], ["O", "2i", 0.3809, 0.4977, 0.8714], ["O", "2i", 0.3977, 0.2693, 0.3717], ["O", "2i", 0.411, 0.8215, 0.0353]], "relaxed_in": "r²SCAN+U (U = 1.7 eV on Mn)", "starting_structure": "a calculated one from the Materials Project"}, "values": {"magnetic_order": "ferromagnetic", "kind_of_order_is_decided_in_this_method": false, "net_moment_μB_per_formula_unit": 15.0, "magnetisation_T": 0.4, "site_moments_μB": {"Mn1": 2.56, "Mn2": 3.27, "Mn3": 3.34, "Mn4": 3.28, "O7": 0.05, "O24": 0.05}, "list_of_orders": [{"order": "spins opposed in none of the Mn1–Mn2 pairs at 3.28 Å, all of the Mn3–Mn3 pairs at 3.36 Å, none of the Mn4–Mn4 pairs at 3.46 Å, all of the Mn2–Mn2 pairs at 4.71 Å and none of the Mn3–Mn4 pairs at 4.85 Å", "energy_meV_per_magnetic_atom": 0.0}, {"order": "parallel spins", "energy_meV_per_magnetic_atom": 0}, {"order": "spins opposed in none of the Mn1–Mn2 pairs at 3.28 Å, none of the Mn3–Mn3 pairs at 3.36 Å, all of the Mn4–Mn4 pairs at 3.46 Å, none of the Mn2–Mn2 pairs at 4.71 Å and all of the Mn3–Mn4 pairs at 4.85 Å", "energy_meV_per_magnetic_atom": 0.1}, {"order": "spins opposed in all of the Mn1–Mn2 pairs at 3.28 Å, all of the Mn3–Mn3 pairs at 3.36 Å, all of the Mn4–Mn4 pairs at 3.46 Å, all of the Mn2–Mn2 pairs at 4.71 Å and none of the Mn3–Mn4 pairs at 4.85 Å", "energy_meV_per_magnetic_atom": 4.7}]}, "ground_state": {"method": "r²SCAN+U", "program": "dft", "energy_above_hull_meV_per_atom": 21}, "notes_on_the_results": {"notes": ["By their coarse meshes of k-points, the list's energies can be several meV off.", "The magnetic order is undecided, since the lowest states are too close to rank with confidence. One of them has opposed spins and no net moment, and the values are for another.", "This is the lowest state found from 49 collinear starts. The list's distances and energies, per Mn, are from rougher runs with fewer k-points, on the structure relaxed from parallel spins. With the full k-points, and relaxed only where that promised a gain, the best other state lies within 0.1 meV per Mn of it. The gap depends on the order: in r²SCAN+U and on the same k-points, another state, with opposed spins and no net moment, has a gap that is 0.20 eV wider. In the rougher runs, an opposed order at +1.6 meV per Mn has a gap in r²SCAN+U that is 0.28 eV wider than parallel spins'. The list leaves out further states, from +0.3 up.", "The electrons with a U may settle in several states, and this is the lowest that a search found in this cell."]}}